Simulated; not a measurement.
{"formula": "Mn2Ge", "space_group": "P6_3/mmc", "property": "thermal expansion", "method": {"name": "the quasi-harmonic approximation to first order (Grüneisen's relation), by finite displacements in r²SCAN", "program": "The DFT code for the forces and stresses, with our own scripts for the phonons and their sums", "known_error": "In our test of r²SCAN on 24 metals, mostly elements, the mean coefficient near 300 K was typically 10% from the measured one, and nine in ten were within 27%, while along an axis r²SCAN and PBEsol differed by up to 7 × 10⁻⁶/K in seven metals, and by 17 in a layered one."}, "notes": ["The phonons are frozen waves at 8 special wavevectors, in supercells of up to 36 atoms, with the crystal pulled and pushed by up to 0.8%.", "The modes and the stiffness are kept as at 0 K, so above 300 K a real crystal's coefficient usually rises further than these do.", "The full quasi-harmonic approximation, which lets the crystal soften as it swells, is no surer than the first order. Here the full approximation takes each frequency as a straight line in the strain. In our test on seven cubic crystals, a fifth to a third of its rise over the first-order value came from that simplification.", "The listed modes are at the volume of 0 K, and their Grüneisen parameters are for pressure from all sides. A single mode's is less sure than a group's, above all at a low frequency.", "In a metal the axes are much less sure than their mean.", "Left out are defects, melting and other changes of phase, and any anharmonicity beyond the modes' shift with strain.", "The spins are held in their order of 0 K at every temperature, so the change of volume as that order is lost, as in Invar, is left out too, as is their heat capacity.", "Heat's excitation of an ion's low-lying d or f levels isn't calculated, so where such levels are unequally filled the axes can be far off.", "In our test of r²SCAN on magnetic metals, the mean coefficient was 1% too high for Fe, 18% too high for Co, 19% too low for Ni (against values from memory), and 2.4 times the measured one for Cr, which is near its Néel point.", "A mean coefficient is over the directions, and at one temperature unless a range is named. The bulk moduli are Reuss's bound. Those at 0 and 300 K are the static lattice's at those temperatures' volumes, so they have only the softening that comes from swelling. The modes are grouped by frequency, and their Grüneisen parameters are weighted by heat capacity. Those, the thermal pressures and any compliances are at the volume of 0 K with zero-point motion, and the mean coefficient is the thermal pressure over three times the modulus there.", "Wavevectors q are in the reciprocal axes of the conventional cell.", "The remaining notes are on the crystal's structure and ground state.", "A real form can lie above another if it is made at high pressure or temperature. DFT can also misrank two forms, as r²SCAN puts rutile above anatase, and hcp Co above bcc.", "A non-collinear magnetic order, of which none was calculated, may be lower.", "r²SCAN can give a metal moments that are too large, or that the real one lacks, and can choose the wrong order.", "r²SCAN's large moments on Mn made several metals' volumes over 5% too large in our tests."], "caution": "Some of these results are doubtful; see the notes after them.", "structure": {"cell": {"a": 4.326, "c": 5.338}, "sites": [["Mn", "2a", 0, 0, 0], ["Mn", "2c", "1/3", "2/3", 0.25], ["Ge", "2d", "1/3", "2/3", 0.75]], "relaxed_in": "r²SCAN", "starting_structure": "a calculated one from the Materials Project"}, "values": {"mean_linear_expansion_at_300_K_1e-6_per_K": 18.0, "expansion_by_axis_at_300_K_1e-6_per_K": {"a": 14.7, "b": 14.7, "c": 24}, "thermal_pressure_by_axis_at_300_K_MPa_per_K": {"a": 4.1, "b": 4.1, "c": 5.0}, "compliances_at_0_K_per_TPa": {"S11 + S12": 4.1, "S13": -0.4, "S33": 5.61}, "mean_linear_expansion_by_temperature_1e-6_per_K": {"100 K": 12.2, "200 K": 16.8, "300 K": 18.0, "400 K": 18.4, "500 K": 18.6, "700 K": 18.7, "1000 K": null, "1300 K": null}, "mean_linear_expansion_from_300_to_1000_K_1e-6_per_K": null, "fully_quasi_harmonic_expansion_at_300_K_1e-6_per_K": 19.9, "electrons_part_of_expansion_1e-6_per_K": -0.1, "mean_gruneisen_parameter_at_300_K": 1.62, "mean_frequency_by_third_of_the_modes_cm-1": {"lowest": 97, "middle": 156, "highest": 237}, "gruneisen_parameter_by_third_of_the_modes": {"lowest": 1.6, "middle": 1.7, "highest": 1.6}, "part_of_mean_expansion_by_third_of_the_modes_1e-6_per_K": {"lowest": 5.9, "middle": 6.4, "highest": 5.7}, "thermal_pressure_at_300_K_MPa_per_K": 4.4, "zero_point_swelling_percent_of_volume": 0.68, "volume_at_300_K_Å3_per_atom": 14.68, "density_at_300_K_g_per_cm3": 6.88, "static_bulk_modulus_GPa": 84, "bulk_modulus_at_0_K_GPa": 82, "bulk_modulus_at_300_K_GPa": 78, "heat_capacity_at_constant_pressure_at_300_K_J_per_K_mol_atoms": 24.5, "specific_heat_at_300_K_J_per_g_K": 0.402, "electrons_part_of_heat_capacity_J_per_K_mol_atoms": 0.3, "calculated_wavevectors": [{"at": "q = (1/6, 0, 0)", "percent_of_zone": 7.4, "modes_as_cm-1_and_gruneisen_parameter": [[25, 0.1], [37, 1.8], [65, 2.6], [81, 0.1], [111, 1.4], [113, 0.9], [133, 2.5], [144, 1.6], [144, 1.6], [162, 2.3], [176, 1.64], [181, 2.23], [198, 2.18], [242, 1.58], [248, 1.5], [248, 1.43], [258, 1.59], [267, 1.89]]}, {"at": "q = (1/6, 0, 1/3)", "percent_of_zone": 14.8, "modes_as_cm-1_and_gruneisen_parameter": [[62, 1.1], [73, 2.0], [95, 1.7], [95, 1.0], [101, 1.5], [105, 1.9], [140, 2.4], [151, 2.2], [157, 2.2], [158, 1.6], [168, 2.2], [172, 1.58], [180, 1.59], [235, 1.84], [246, 1.59], [250, 1.38], [250, 1.53], [258, 1.58]]}, {"at": "M", "percent_of_zone": 3.7, "modes_as_cm-1_and_gruneisen_parameter": [[61, 0.3], [79, 1.5], [92, 1.9], [108, 1.0], [134, 1.6], [136, 1.6], [137, 1.6], [140, 1.8], [151, 1.6], [160, 1.4], [164, 1.8], [185, 2.32], [202, 2.22], [219, 1.61], [225, 1.38], [252, 1.51], [266, 1.59], [271, 1.93]]}, {"at": "q = (1/2, 0, 1/3)", "percent_of_zone": 7.4, "modes_as_cm-1_and_gruneisen_parameter": [[89, 2.1], [98, 2.3], [100, 1.7], [108, 0.9], [130, 1.8], [136, 1.7], [142, 2.1], [146, 1.5], [154, 2.0], [158, 1.7], [163, 1.3], [168, 1.6], [181, 2.13], [217, 1.51], [226, 1.52], [245, 1.76], [257, 1.54], [264, 1.62]]}, {"at": "q = (1/6, 1/6, 0)", "percent_of_zone": 7.4, "modes_as_cm-1_and_gruneisen_parameter": [[60, 0.6], [65, 1.4], [76, -0.5], [87, 1.4], [126, 2.0], [131, 2.2], [134, 2.0], [138, 1.7], [141, 2.1], [155, 1.7], [157, 1.3], [178, 2.41], [202, 2.12], [240, 1.44], [246, 1.55], [248, 1.54], [260, 1.47], [271, 1.83]]}, {"at": "q = (1/6, 1/6, 1/3)", "percent_of_zone": 14.8, "modes_as_cm-1_and_gruneisen_parameter": [[71, 0.8], [81, 1.2], [98, 1.5], [99, 1.6], [127, 2.2], [130, 2.2], [132, 2.3], [140, 1.9], [150, 2.0], [154, 1.5], [154, 1.8], [176, 1.57], [180, 1.74], [234, 1.68], [243, 1.48], [247, 1.56], [257, 1.56], [261, 1.42]]}, {"at": "q = (1/3, 1/6, 0)", "percent_of_zone": 14.8, "modes_as_cm-1_and_gruneisen_parameter": [[64, -0.3], [78, 2.3], [80, 0.9], [95, 1.2], [129, 1.8], [134, 1.6], [138, 1.4], [139, 1.6], [139, 1.9], [167, 1.4], [174, 1.45], [183, 2.27], [203, 2.12], [224, 1.47], [232, 1.59], [246, 1.53], [261, 1.59], [276, 1.73]]}, {"at": "q = (1/3, 1/6, 1/3)", "percent_of_zone": 29.6, "modes_as_cm-1_and_gruneisen_parameter": [[81, 2.1], [88, 1.6], [96, 1.8], [102, 1.5], [129, 1.8], [132, 2.0], [139, 1.7], [144, 1.8], [160, 1.9], [163, 1.4], [169, 1.5], [175, 1.63], [185, 1.73], [222, 1.62], [233, 1.56], [239, 1.57], [260, 1.55], [264, 1.51]]}]}, "ground_state": {"method": "r²SCAN", "program": "dft", "energy_above_hull_meV_per_atom": 29, "magnetic_order": "antiferromagnetic"}, "notes_on_the_results": {"notes": ["As a check, a set that samples the zone more coarsely (4 special wavevectors, in supercells of up to 24 atoms) gives a mean coefficient of 18.0 × 10⁻⁶/K and a mean Grüneisen parameter of 1.62, both at 300 K. Along an axis the two sets' coefficients differ by up to 0.2 × 10⁻⁶/K. Both sets were chosen from the lattice alone, since none of the learned potentials could guide the choice.", "By 1000 K its length along an axis has changed by over 1.7%, beyond which this first-order theory isn't trusted. At face value, and if the crystal stays solid, its mean coefficients in 10⁻⁶/K are 18.7 at 1000 K, 18.6 at 1300 K and an average of 18.6 from 300 to 1000 K, none of which is counted as a result.", "In the coarser set of wavevectors, the Grüneisen parameters of the groups of modes differ by up to 0.10, and their mean frequencies by up to 1%.", "Modes with a negative Grüneisen parameter cancel under 1% of what the rest adds to the mean coefficient. In the coarser set that share is 0%.", "In DFT the crystal has no imaginary mode at the wavevectors that were calculated for these numbers, at the volume that it has at rest. The electrons are smeared by 0.25 eV, which can hide an instability that comes from states near the Fermi level. But in the learned potential PET-OMat, which relaxes the structure in place of DFT, the crystal has an imaginary mode of 25i cm⁻¹ at rest or under a slight strain. None of the distortions that DFT tried, which a separate search in learned potentials chose and which were frozen in with nothing relaxed, lowers its energy by as much as 0.3 meV per atom. If it has a very soft mode after all, so few wavevectors miss what that adds.", "A separate calculation of its harmonic spectrum, by frozen waves, found no imaginary mode at its own wavevectors.", "The remaining notes are on the crystal's structure and ground state.", "Another structure of this formula, one built by analogy with a form of Ni₂Ge, in space group Pnma, lies 15 meV per atom below the crystal.", "In its magnetic order, a distortion strains the crystal by up to 0.6% and shifts atoms by up to 0.03 Å, which is averaged out in the structure that is given."]}, "run_times": {"this_property": ["The learned potential PET-OMat, relaxation, and quasi-harmonic phonons in supercells (6-atom unit cell): 56 s on 4 vCPUs (AMD EPYC).", "The learned potential PET-OMat, search for soft phonons and shears in small supercells, with nothing relaxed (12-atom unit cell, 28 irreducible q-points): 57 s on 4 vCPUs (AMD EPYC).", "The learned potential PET-MAD, search for soft phonons and shears in small supercells, with nothing relaxed (12-atom unit cell, 28 irreducible q-points): 87 s on 4 vCPUs (AMD EPYC).", "r²SCAN single point, 413 runs (spin-polarised): from 16 s (12 atoms, 504 k-points) to 2.5 min (36 atoms, 60 k-points) on 16 vCPUs, summing to 9.5 h.", "Together these used 152 vCPU-hours."]}}